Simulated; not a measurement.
{"formula": "NdMnGe", "space_group": "P4/nmm", "property": "altermagnetism and spin splitting", "method": {"name": "r²SCAN", "program": "our DFT code", "known_error": "Its classing of a given order agreed with a second analysis for all 137 antiferromagnets in our tests, so it is as sure as the calculated order and structure."}, "notes": ["These values belong to the calculated collinear order, which may well not be the real one, and another order would have others.", "In the calculated order, spins are opposed in all of the Mn–Mn pairs at 2.95 Å and in none at 4.18 Å. The real crystal's pattern can be another.", "The class leaves out the moments of the 4f electrons that are held in the core, and so holds only while those have no order of their own.", "The remaining notes are on the crystal's structure and ground state.", "Nd is calculated as trivalent, with its 4f electrons held in the core, so their moment and levels are left out. Its PAW file is pslibrary's, regenerated with an added f projector that was set by agreement with VASP.", "r²SCAN can give a metal moments that are too large, or that the real one lacks, and can choose the wrong order.", "r²SCAN's large moments on Mn made several metals' volumes over 5% too large in our tests."], "structure": {"origin_choice": 2, "cell": {"a": 4.176, "c": 7.454}, "sites": [["Nd", "2c", 0.25, 0.25, 0.3492], ["Mn", "2a", 0.75, 0.25, 0], ["Ge", "2c", 0.25, 0.25, 0.784]], "relaxed_in": "r²SCAN", "starting_structure": "a calculated one from the Materials Project"}, "values": {"is_altermagnet_without_4f_moments": false, "largest_spin_moment_within_a_sphere_without_4f_moments_μB": 3.9}, "ground_state": {"method": "r²SCAN", "program": "our DFT code", "energy_above_hull_meV_per_atom": 0, "magnetic_order_without_4f_moments": "antiferromagnetic"}, "notes_on_the_results": {"notes": ["It isn't an altermagnet, since an inversion takes one spin's atoms to the other's, which makes the two spins' bands the same at every k-point. None of the orders that were searched is one."]}}